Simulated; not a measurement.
{"material": "amorphous SiO₂/largely crystalline HfO₂ with an oxide layer of 50% Ga and 50% Sn", "family": "dipole layers between amorphous silica and largely crystalline hafnia", "design": {"dopant": "Sn", "codopant": "Ga", "share": 50}, "added_cations_1e14_per_cm2": {"Ga": 3.63, "Sn": 3.63}, "method": "Learned potentials made this structure. NEP89 quenched the two films, and PET-MAD relaxed them, and then, with every mass set to 25 u, melted the middle of the stack at 5000 K, held it at 3200 K for 4.5 ps, cooled it to 1400 K in 9 ps and then to 100 K, and relaxed it. r²SCAN at 500 eV (PAW, Γ point, dipole correction) then relaxed it for up to 12 steps, towards 0.12 eV/Å. Atoms tagged 0 stayed where the potentials put them, and those tagged 2 moved as one body. The undoped stacks' and crystalline oxides' values were calculated beforehand in the DFT code, with the same PAW files. A threshold shift is the vacuum step of a blank, which is the same stack with a layer of HfO₂, less this stack's.", "check_against_measurements": "This method missed its check: for six elements, differences between mean shifts were 0.32 V off, where 0.25 was allowed and predicting no change gives 0.44. That supports a large change's direction, and not its size. The other quantities are unchecked. No measured shift was compared for Ga. No measured shift was compared for Sn.", "limits": "There is no silicon channel, gate metal or fixed charge, and the layer was put at the interface by hand. The potentials have no explicit long-range electrostatics. PET-MAD's energies favour large dipoles more than r²SCAN's do, so it probably exaggerates differences between layers. The slab's free faces can set its gap. The melt's height is fixed by an assumed volume for each oxide, which the added thickness mostly repeats.", "note": "This is one small glass. Its step scatters from glass to glass by 0.6 to 1.2 V, depending on the layer, so only the mean of many is a prediction. A state's shares are as the DFT code divides it among the atoms, and another division would give other shares.", "zero_of_the_shifts": "The blank only adds HfO₂ to HfO₂, which should shift nothing, yet its vacuum step lies 0.26 ± 0.05 V from that of the stack with no layer, for an unknown cause. So the zero of these shifts is unsure by about that much, and those from the blank were mostly more negative than the measured ones.", "threshold_shift_of_all_cells_V": {"mean": 0.035, "standard_error": 0.071, "cells": 122, "mean_from_the_stack_with_no_layer": 0.296}, "r2SCAN": {"vacuum_step_hafnia_less_silica_eV": -2.694, "slab_gap_eV": 3.457, "highest_filled_state_shares": {"Si": 0.01, "O": 0.95, "Hf": 0.0, "Sn": 0.01, "Ga": 0.02}, "lowest_empty_state_shares": {"Si": 0.02, "O": 0.57, "Hf": 0.14, "Sn": 0.24, "Ga": 0.03}, "threshold_shift_V": 0.389, "largest_force_left_eV_per_angstrom": 0.104, "dopants": {"Ga": {"effective_coordination_number": 4.08, "oxygen_bond_angstrom": 1.873, "share_of_its_oxygens_on_Si": 0.39, "share_of_its_oxygens_on_Hf": 0.61}, "Sn": {"effective_coordination_number": 4.94, "oxygen_bond_angstrom": 2.023, "share_of_its_oxygens_on_Si": 0.33, "share_of_its_oxygens_on_Hf": 0.56}}, "Si_O_Si_bridges": 41, "oxygens_on_one_Si": 14, "O_O_bonds": 0}, "structure_from_the_learned_potentials": {"cell_angstrom": [10.5, 10.5, 29.0], "elements": "Si O Si Si Si O O Si O O Si O O O O O Si O Si O O O O Si O Si Si O O O O Si O O O Si Si Si O O O Si Si Si Si O Si O O O O O O Si O O Si O O O O O O O O O Si O O Si O O Hf Hf O O O O Hf O Hf O O O O O O O Hf O O O O Hf Hf O O O Hf Hf O O Hf Hf O O O Hf O O O O O O O Hf Hf O Hf O O O O O O O O Hf O Hf O Hf Hf O O Hf O Hf O Hf O Hf Hf O Sn Sn O O O O O Sn Ga O O O O O O O Ga Ga Ga Sn O O", "tags": "0001010000011000011101010110001101000011101101101010110000110100111010112122212111221112112122221221222122112211222122111122111212112112212211111111111111111111111111", "positions_angstrom": [[4.517, 4.554, 6.28], [3.075, 4.313, 6.974], [4.161, 9.939, 6.298], [8.199, 7.659, 14.926], [8.043, 7.101, 6.363], [4.114, 0.741, 10.382], [4.951, 3.144, 5.624], [3.866, 0.668, 8.778], [1.1, 3.578, 8.64], [8.564, 9.489, 8.729], [5.426, 1.963, 6.641], [10.185, 9.411, 10.855], [1.796, 0.38, 11.522], [9.339, 2.092, 8.368], [1.422, 2.11, 6.533], [8.844, 5.83, 5.766], [1.598, 0.598, 7.114], [7.766, 10.474, 11.076], [3.134, 1.284, 11.592], [8.01, 7.876, 10.773], [9.036, 8.365, 6.425], [4.045, 5.082, 11.505], [6.899, 2.22, 7.206], [7.962, 6.786, 11.976], [2.257, 0.732, 8.592], [5.207, 6.172, 11.229], [8.632, 9.31, 10.341], [7.51, 6.721, 7.861], [4.508, 1.939, 7.995], [8.569, 0.456, 6.472], [2.692, 8.484, 13.383], [4.233, 8.094, 13.218], [5.689, 4.797, 7.387], [4.535, 6.808, 14.201], [2.621, 10.382, 6.078], [6.006, 6.187, 8.159], [9.541, 4.578, 6.482], [8.461, 1.982, 6.987], [7.106, 8.539, 15.872], [5.553, 6.127, 9.666], [4.645, 7.616, 11.7], [9.264, 9.726, 7.262], [2.733, 4.265, 11.936], [8.807, 4.894, 16.352], [1.624, 3.633, 7.087], [3.729, 1.3, 13.088], [0.355, 10.384, 11.98], [5.227, 0.574, 5.826], [2.834, 4.058, 13.601], [0.638, 4.596, 6.223], [1.348, 5.053, 11.632], [5.017, 7.252, 7.439], [0.357, 9.688, 13.45], [8.189, 0.782, 12.429], [9.304, 4.631, 8.116], [4.519, 5.859, 5.289], [5.155, 7.275, 5.812], [0.322, 10.137, 7.306], [8.382, 6.135, 15.469], [8.122, 10.36, 13.788], [6.736, 7.377, 5.428], [3.504, 2.299, 15.976], [4.384, 8.617, 5.391], [4.37, 9.854, 7.937], [9.334, 5.938, 11.892], [9.816, 3.688, 10.574], [10.274, 4.624, 11.838], [8.979, 3.137, 5.965], [9.602, 8.365, 15.126], [10.008, 3.449, 9.001], [2.716, 2.824, 11.236], [10.138, 3.883, 13.245], [3.759, 2.812, 22.19], [0.253, 9.159, 18.039], [9.002, 1.402, 21.705], [3.761, 1.44, 23.665], [2.012, 3.93, 21.888], [3.702, 2.438, 19.882], [0.26, 2.816, 22.186], [9.005, 2.637, 18.555], [5.653, 6.513, 19.596], [8.87, 1.988, 15.109], [5.508, 1.402, 21.704], [3.757, 6.7, 23.636], [1.792, 2.315, 17.833], [7.78, 7.547, 13.392], [5.574, 2.443, 17.971], [2.014, 9.187, 21.876], [1.87, 6.512, 19.558], [6.654, 5.834, 11.886], [7.26, 4.261, 23.709], [0.27, 7.86, 19.967], [3.756, 4.258, 23.711], [0.263, 8.07, 22.157], [5.508, 5.408, 23.274], [9.008, 3.927, 21.894], [1.316, 6.593, 14.973], [3.766, 9.496, 23.695], [9.012, 0.146, 23.282], [2.265, 0.774, 16.308], [5.508, 3.928, 21.899], [0.262, 4.26, 23.703], [7.262, 8.067, 22.161], [3.747, 3.59, 17.751], [0.259, 6.7, 23.628], [5.505, 6.655, 21.682], [2.015, 7.812, 18.021], [8.984, 6.543, 19.597], [5.517, 9.185, 21.88], [2.012, 6.66, 21.678], [2.1, 10.33, 18.125], [2.225, 4.757, 18.632], [7.257, 1.442, 23.666], [0.264, 9.498, 23.695], [0.262, 1.441, 23.656], [0.264, 3.771, 18.466], [3.764, 8.068, 22.158], [7.257, 6.7, 23.637], [7.123, 3.744, 18.502], [3.752, 7.458, 19.941], [0.125, 5.323, 19.774], [0.052, 0.117, 19.471], [9.004, 6.657, 21.679], [7.266, 9.497, 23.7], [7.284, 7.854, 19.999], [0.993, 9.579, 16.017], [9.133, 10.221, 17.107], [2.011, 5.408, 23.267], [9.041, 7.893, 18.07], [7.257, 2.814, 22.192], [0.556, 2.622, 20.099], [5.597, 1.121, 19.483], [9.009, 5.408, 23.269], [7.528, 3.874, 16.347], [4.0, 10.316, 19.664], [5.515, 0.146, 23.284], [2.015, 1.404, 21.703], [9.662, 10.487, 15.105], [9.012, 9.185, 21.877], [2.015, 0.146, 23.281], [7.005, 2.573, 20.126], [2.032, 1.215, 19.636], [3.838, 8.947, 18.195], [7.482, 0.102, 19.479], [7.095, 2.698, 14.542], [7.417, 9.115, 18.021], [3.673, 4.944, 16.398], [5.773, 10.229, 17.608], [8.944, 5.168, 17.949], [7.378, 2.147, 12.641], [9.809, 1.115, 12.232], [5.602, 9.924, 15.429], [10.397, 2.976, 14.724], [5.205, 4.831, 18.629], [5.558, 7.779, 18.056], [7.347, 5.312, 19.827], [5.537, 3.82, 14.198], [0.829, 1.456, 15.08], [5.811, 1.321, 15.139], [10.28, 4.157, 16.186], [4.222, 2.583, 14.274], [1.193, 8.34, 14.47], [9.014, 1.157, 19.72], [3.041, 5.722, 14.779], [5.257, 9.268, 13.638], [3.72, 9.74, 16.215]]}, "structure_after_r2SCAN": {"cell_angstrom": [10.5, 10.5, 29.0], "elements": "Si O Si Si Si O O Si O O Si O O O O O Si O Si O O O O Si O Si Si O O O O Si O O O Si Si Si O O O Si Si Si Si O Si O O O O O O Si O O Si O O O O O O O O O Si O O Si O O Hf Hf O O O O Hf O Hf O O O O O O O Hf O O O O Hf Hf O O O Hf Hf O O Hf Hf O O O Hf O O O O O O O Hf Hf O Hf O O O O O O O O Hf O Hf O Hf Hf O O Hf O Hf O Hf O Hf Hf O Sn Sn O O O O O Sn Ga O O O O O O O Ga Ga Ga Sn O O", "tags": "0001010000011000011101010110001101000011101101101010110000110100111010112122212111221112112122221221222122112211222122111122111212112112212211111111111111111111111111", "positions_angstrom": [[4.517, 4.554, 6.28], [3.075, 4.313, 6.974], [4.161, 9.939, 6.298], [8.472, 7.46, 14.847], [8.043, 7.101, 6.363], [4.195, 0.674, 10.362], [4.951, 3.144, 5.624], [3.866, 0.668, 8.778], [1.1, 3.578, 8.64], [8.564, 9.489, 8.729], [5.426, 1.963, 6.641], [10.284, 9.302, 10.769], [1.911, 0.25, 11.5], [9.339, 2.092, 8.368], [1.422, 2.11, 6.533], [8.844, 5.83, 5.766], [1.598, 0.598, 7.114], [7.866, 10.296, 11.137], [3.237, 1.164, 11.588], [8.131, 7.732, 10.704], [9.036, 8.365, 6.425], [4.166, 4.964, 11.551], [6.899, 2.22, 7.206], [8.096, 6.658, 11.914], [2.257, 0.732, 8.592], [5.326, 6.049, 11.231], [8.714, 9.19, 10.306], [7.51, 6.721, 7.861], [4.508, 1.939, 7.995], [8.569, 0.456, 6.472], [2.913, 8.39, 13.407], [4.448, 7.991, 13.232], [5.689, 4.797, 7.387], [4.773, 6.724, 14.234], [2.621, 10.382, 6.078], [6.006, 6.187, 8.159], [9.541, 4.578, 6.482], [8.461, 1.982, 6.987], [7.401, 8.322, 15.812], [5.575, 6.063, 9.664], [4.796, 7.49, 11.72], [9.264, 9.726, 7.262], [2.856, 4.135, 11.965], [9.162, 4.707, 16.245], [1.624, 3.633, 7.087], [3.869, 1.148, 13.068], [0.48, 10.209, 11.923], [5.227, 0.574, 5.826], [3.006, 3.9, 13.618], [0.638, 4.596, 6.223], [1.462, 4.911, 11.682], [5.017, 7.252, 7.439], [0.519, 9.457, 13.358], [8.315, 0.608, 12.458], [9.304, 4.631, 8.116], [4.519, 5.859, 5.289], [5.155, 7.275, 5.812], [0.322, 10.137, 7.306], [8.71, 5.934, 15.359], [8.241, 10.194, 13.837], [6.736, 7.377, 5.428], [3.778, 2.137, 15.902], [4.384, 8.617, 5.391], [4.37, 9.854, 7.937], [9.491, 5.853, 11.873], [9.867, 3.606, 10.59], [10.381, 4.511, 11.843], [8.979, 3.137, 5.965], [9.875, 8.171, 15.048], [10.008, 3.449, 9.001], [2.804, 2.703, 11.261], [10.17, 3.772, 13.252], [4.115, 2.56, 22.069], [0.584, 8.947, 17.929], [9.358, 1.15, 21.583], [4.117, 1.188, 23.543], [2.367, 3.678, 21.766], [4.052, 2.215, 19.763], [0.616, 2.564, 22.064], [9.348, 2.418, 18.442], [5.994, 6.304, 19.475], [9.134, 1.803, 15.038], [5.863, 1.15, 21.583], [4.112, 6.448, 23.514], [2.103, 2.091, 17.732], [7.96, 7.405, 13.343], [5.926, 2.244, 17.854], [2.37, 8.935, 21.755], [2.219, 6.292, 19.434], [6.796, 5.694, 11.831], [7.615, 4.009, 23.587], [0.623, 7.635, 19.845], [4.112, 4.006, 23.589], [0.618, 7.818, 22.035], [5.863, 5.156, 23.152], [9.364, 3.675, 21.772], [1.581, 6.394, 14.929], [4.121, 9.244, 23.573], [9.368, -0.106, 23.16], [2.573, 0.571, 16.185], [5.863, 3.676, 21.777], [0.617, 4.008, 23.582], [7.618, 7.815, 22.039], [4.085, 3.388, 17.653], [0.614, 6.448, 23.507], [5.861, 6.403, 21.561], [2.363, 7.592, 17.895], [9.336, 6.319, 19.474], [5.872, 8.933, 21.758], [2.367, 6.408, 21.556], [2.433, 10.112, 18.007], [2.563, 4.52, 18.551], [7.612, 1.19, 23.544], [0.619, 9.246, 23.573], [0.617, 1.189, 23.534], [0.606, 3.552, 18.356], [4.119, 7.816, 22.036], [7.612, 6.448, 23.515], [7.465, 3.54, 18.405], [4.096, 7.233, 19.828], [0.471, 5.103, 19.664], [0.391, -0.101, 19.352], [9.359, 6.405, 21.557], [7.622, 9.245, 23.578], [7.638, 7.632, 19.882], [1.273, 9.394, 15.929], [9.427, 10.015, 17.026], [2.367, 5.156, 23.145], [9.382, 7.675, 17.956], [7.612, 2.562, 22.07], [0.89, 2.389, 19.99], [5.949, 0.903, 19.346], [9.365, 5.156, 23.148], [7.853, 3.716, 16.256], [4.35, 10.101, 19.523], [5.87, -0.106, 23.162], [2.371, 1.152, 21.581], [9.914, 10.322, 15.024], [9.367, 8.933, 21.756], [2.37, -0.106, 23.159], [7.365, 2.338, 20.004], [2.376, 0.996, 19.51], [4.163, 8.746, 18.054], [7.824, -0.131, 19.387], [7.364, 2.605, 14.496], [7.757, 8.898, 17.918], [4.007, 4.8, 16.361], [6.154, 10.063, 17.486], [9.288, 4.966, 17.841], [7.548, 2.0, 12.616], [9.941, 0.922, 12.29], [5.989, 9.799, 15.328], [10.673, 2.768, 14.612], [5.555, 4.625, 18.525], [5.908, 7.605, 17.961], [7.694, 5.1, 19.716], [5.774, 3.697, 14.152], [1.102, 1.25, 14.973], [6.063, 1.209, 15.031], [10.618, 3.939, 16.095], [4.511, 2.405, 14.205], [1.386, 8.133, 14.405], [9.351, 0.932, 19.592], [3.321, 5.562, 14.76], [5.502, 9.158, 13.576], [4.078, 9.59, 16.12]]}, "run_times": ["melt and quench of 2 cells with the learned potential PET-MAD, 64 runs (166 atoms): 2,485 to 5,979 s each on 4 vCPUs (AMD EPYC, Intel Xeon).", "r²SCAN relaxation, 128 runs (166 atoms): 150 to 1,558 s each on 16 vCPUs (AMD EPYC, Intel Xeon).", "HSE06 single point, 4 runs (166 atoms): 434 to 637 s each on 16 vCPUs (AMD EPYC)."]}